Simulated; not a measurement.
{"formula": "Ce3Ga3Ge2O10S3", "space_group": "P-62c", "property": "relaxed structure and ground state", "method": {"name": "BEEF-vdW", "program": "VASP 6.6.1", "in_general": "The crystal is relaxed with density functional theory in VASP, a plane-wave PAW code, using BEEF-vdW, a nonlocal van der Waals functional that was trained on molecules, solids and surfaces, with spin. DFT starts from a learned potential's guess (PET-MAD or PET-OMat) where that lies near the starting structure, and from the starting structure too where the guess goes far. A few collinear magnetic orders are tried wherever a moment survives, and the relaxation keeps the starting symmetry unless such an order lowers it. All this is at 0 K, for perfectly ordered crystals, without zero-point energy, spin–orbit coupling or a Hubbard U. VASP gives the energies, forces and stresses, and our own optimiser moves the atoms and the cell, with the stress corrected for the finite cutoff.", "caveats": ["The ground state's runs didn't search the filling of the open d or f shell, so a state of lower energy, perhaps with a gap, may have been missed.", "The starting structure is from Yan et al., Dalton Transactions, 2025, doi:10.1039/d5dt01100k."]}, "notes": ["Ce's 4f electrons are in the valence. Functionals often place such levels poorly, and we haven't tested BEEF-vdW on them."], "caution": "Some of these results are doubtful; see the notes after them.", "structure": {"cell": {"a": 10.267, "c": 7.476}, "sites": [["Ce", "6h", 0.0238, 0.3827, 0.25], ["Ga", "6g", 0.8107, 0, 0], ["Ge", "4f", "1/3", "2/3", 0.0095], ["O", "2c", "1/3", "2/3", 0.25], ["O", "6g", 0.1781, 0, 0], ["O", "12i", 0.1593, 0.5054, 0.5358], ["S", "6h", 0.0201, 0.6941, 0.25]], "relaxed_in": "BEEF-vdW", "starting_structure": "a measured one, from a paper's table", "before_relaxation": {"space_group": "P-62c", "cell": {"a": 10.099, "c": 7.474}, "sites": [["Ce", "6h", 0.0232, 0.3805, 0.25], ["Ga", "6g", 0.8097, 0, 0], ["Ge", "4f", "1/3", "2/3", 0.0131], ["O", "2c", "1/3", "2/3", 0.25], ["O", "6g", 0.177, 0, 0], ["O", "12i", 0.1599, 0.5038, 0.5337], ["S", "6h", 0.014, 0.6902, 0.25]]}}, "values": {"volume_Å3_per_atom": 16.25, "density_g_per_cm3": 5.02, "formation_energy_eV_per_atom": -2.127, "band_gap_eV": 0.0, "magnetic_order": "ferromagnetic", "net_spin_moment_μB_per_formula_unit": 3.0, "largest_atomic_spin_moment_μB": 0.94}, "notes_on_the_results": {"notes": ["Relaxed Ce₃Ga₃Ge₂O₁₀S₃: space group P-62c, 42 atoms in the primitive cell, 16.25 Å³ per atom, 5.02 g/cm³", "Neighbours: Ce has 7 O at 2.35 to 3.06 Å and 2 S at 3.22 and 3.23 Å [1 more S at 3.89 Å]. Ga has 2 O at 1.89 Å (114° apart) and 2 S at 2.28 Å [GaO₂S₂ tetrahedron, angles 104 to 114°]. Ge has 4 O (3 at 1.76 and 1 at 1.80 Å) [GeO₄, with angles of 101 and 116°]. O1 has 2 Ge at 1.80 Å (180° apart) and 3 Ce at 3.06 Å. O2 has 2 Ga at 1.89 Å (126° apart) and 2 Ce at 2.73 Å. O3 has 1 Ge at 1.76 Å and 2 Ce at 2.35 and 2.52 Å. S has 2 Ga at 2.28 Å (110° apart) and 2 Ce at 3.22 and 3.23 Å. The shortest Ga–Ga distance is 3.37 Å, Ce–Ge 3.55 Å, Ge–Ge 3.60 Å, Ce–Ga 3.70 Å and Ce–Ce 3.76 Å.", "Formation energy: −2.127 eV per atom, from fcc Ce (space group Fm-3m), α-Ga (space group Cmce), Ge (space group Fd-3m), O₂ molecules and orthorhombic S₈ (space group Fddd).", "Magnetism: undecided, since a doubled cell would be over our limit of 80 atoms, and so no order that alternates from cell to cell was tried. The results here are for the lowest order that was found without doubling the cell, which is ferromagnetic, with a net moment of 3.00 μB per formula unit (μ₀M = 0.102 T). There too, the lowest states are too close to rank with confidence. The moments within atomic spheres, whose radii are about 0.4 of each atom's shortest bond and so grow with it, are Ce 0.94 μB.", "This is the lowest state found from five collinear starts. On the structure relaxed from parallel spins, rougher runs with fewer k-points give the states these energies in meV per Ce, by the share of Ce–Ce pairs that are opposed: parallel, 0; none at 3.76 Å and 2/3 at 5.29 Å, +0.8; 2/3 at 3.76 Å and 2/3 at 5.29 Å, +18.6; all at 3.76 Å and none at 5.29 Å, +27. With the full k-points, and relaxed only where that promised a gain, the best other state lies 1.0 meV per Ce higher. The list leaves out the state without moments, which lies at +321.", "Band gap (BEEF-vdW): none, or under 0.05 eV. Its Fermi level lies about 0.1 eV above a gap of about 2.3 eV, with 6 electrons between them for every 42 atoms. The density of states at the Fermi level, averaged over about 0.1 eV, is 1.27 per eV per atom. Its spin polarisation is 100%, in favour of the majority spin. It is a half-metal: the minority spin has a gap of 3.07 eV, with the Fermi level 2.40 eV above the gap's lower edge."]}, "run_times": {"this_calculation": ["The learned potential PET-MAD, first guess at the structure, which DFT may not use (42 atoms): 15 s on 4 vCPUs (AMD EPYC).", "VASP, BEEF-vdW single point, 8 runs (42 atoms): from 8.4 min (36 k-points, light settings) to 5.7 h (96 k-points, spin-polarised) on 32 vCPUs, summing to 12 h.", "The learned potential PET-OMat, finite-difference Hessian to precondition DFT's relaxation (42 atoms): 9 s on 4 vCPUs (AMD EPYC).", "VASP, BEEF-vdW relaxation (42 atoms, 36 k-points, spin-polarised, 4 steps): 82 min on 32 vCPUs (AMD EPYC).", "VASP, BEEF-vdW single point with band energies (42 atoms, 96 k-points, bands at 59 k-points, spin-polarised): 74 min on 32 vCPUs (AMD EPYC).", "Together these used 470 vCPU-hours."]}}